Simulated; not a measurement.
{"formula": "ZrSiS", "space_group": "P4/nmm", "property": "relaxed structure and ground state", "method": {"name": "optB88-vdW", "program": "VASP 6.6.1", "in_general": "The crystal is relaxed with density functional theory in VASP, a plane-wave PAW code, using optB88-vdW, a nonlocal van der Waals functional, with spin. DFT starts from a learned potential's guess (PET-MAD or PET-OMat) where that lies near the starting structure, and from the starting structure too where the guess goes far. A few collinear magnetic orders are tried wherever a moment survives, and the relaxation keeps the starting symmetry unless such an order lowers it. All this is at 0 K, for perfectly ordered crystals, without zero-point energy, spin–orbit coupling or a Hubbard U. VASP gives the energies, forces and stresses, and our own optimiser moves the atoms and the cell, with the stress corrected for the finite cutoff."}, "structure": {"origin_choice": 2, "cell": {"a": 3.569, "c": 8.124}, "sites": [["Zr", "2c", 0.25, 0.25, 0.2696], ["Si", "2a", 0.75, 0.25, 0], ["S", "2c", 0.25, 0.25, 0.6217]], "relaxed_in": "optB88-vdW", "starting_structure": "a measured one from the Crystallography Open Database", "before_relaxation": {"space_group": "P4/nmm", "origin_choice": 2, "cell": {"a": 3.55, "c": 8.07}, "sites": [["Zr", "2c", 0.25, 0.25, 0.271], ["Si", "2a", 0.75, 0.25, 0], ["S", "2c", 0.25, 0.25, 0.622]]}}, "values": {"volume_Å3_per_atom": 17.25, "density_g_per_cm3": 4.86, "formation_energy_eV_per_atom": -1.282, "band_gap_eV": 0.0, "magnetic_order": "none"}, "measured": ["Measured at an unlisted temperature: a = 3.550 Å and c = 8.070 Å (Onken et al., Zeitschrift für anorganische und allgemeine Chemie 333, 267, 1964; COD 1538429). The relaxed volume is 1.8% larger. In the measured cell, the relaxed fractional coordinates put every atom within 0.02 Å of its measured place."], "notes_on_the_results": {"notes": ["Relaxed ZrSiS: space group P4/nmm, 6 atoms in the primitive cell, 17.25 Å³ per atom, 4.86 g/cm³", "Neighbours: Zr has 5 S (4 at 2.67 and 1 at 2.86 Å), 4 Si at 2.83 Å and 4 Zr at 3.57 Å. Si has 4 Si at 2.52 Å and 4 Zr at 2.83 Å. S has 5 Zr (4 at 2.67 and 1 at 2.86 Å) [SZr₅ square pyramid].", "Formation energy: −1.282 eV per atom, from hcp Zr (space group P6_3/mmc), Si (space group Fd-3m) and orthorhombic S₈ (space group Fddd).", "Magnetism: no moments. No lower state came from starting with parallel spins.", "Band gap (optB88-vdW): none, as the valence and conduction bands overlap, by at least 0.42 eV. The density of states at the Fermi level, averaged over about 0.1 eV, is 0.12 per eV per atom."]}, "run_times": {"this_calculation": ["VASP, optB88-vdW single point, 4 runs (6 atoms): from 24 s (75 k-points, spin-polarised, light settings) to 53 s (432 k-points) on 16 vCPUs, summing to 2.5 min.", "The learned potential PET-OMat, finite-difference Hessian to precondition DFT's relaxation, 2 runs (6 atoms): 9 to 11 s each on 4 vCPUs (AMD EPYC).", "VASP, optB88-vdW relaxation, 2 runs (6 atoms, 3 steps): 1.7 min (432 k-points) and 1.8 min (196 k-points) on 16 vCPUs (AMD EPYC).", "VASP, optB88-vdW single point with band energies (6 atoms, 432 k-points, bands at 481 k-points): 2.0 min on 16 vCPUs (AMD EPYC).", "Together these used 2.2 vCPU-hours."]}}